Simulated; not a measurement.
{"formula": "BaV8O21", "space_group": "P-1", "property": "point defect", "of": {"defect": "interstitial V"}, "method": {"name": "r²SCAN supercell at one k-point, searched from several starting structures in PBEsol, relaxed in VASP, given its energies by single points in our DFT code, corrected for its size, and set against HSE06's band edges", "program": "VASP 6.6.1 for the supercells' structures, with our DFT code for their energies, our DFT code for the band edges and the permittivity, and pydefect 0.10.1 for the correction", "known_error": "This sort of defect wasn't checked systematically, but donors' levels deeper than 0.1 eV were 0.4 eV from measured ones on average, and anion vacancies' 0.6 eV; formation energies were 0.5 eV off for Schottky and Frenkel pairs, nearly all in halides, and a like calculation of neutral oxygen vacancies was 0.8 eV off. All those tests but the oxygen vacancies' had VASP's energies for the supercells, and not our DFT code's. The cells weren't relaxed again in our DFT code, which would usually change the energies only slightly. A capture's relaxation and emission peak are more sensitive to that."}, "notes": ["Charges from +5 to +1 were calculated, in a supercell of 120 atoms whose images lie 9.2 Å apart. There, at one mean-value k-point, away from Γ, VASP relaxed 25 defect structures with PBEsol, and then, with r²SCAN, the best at each charge that the defect held. A relaxation stops, often at its first step in the second functional, once it is predicted to gain under 4 meV more in the first or 8 meV in the second, and that gain is counted. One that runs out of steps may have up to 50 meV left. The size correction (after Kumagai and Oba) uses a static permittivity of 13 to 31 by axis.", "But for a few atoms, the crystal's cell is nearly 2 copies of a smaller one. The smaller cell's bands and phonon branches are folded into this one's zone, so a gap may be direct, or a state or mode lie at Γ, only by that folding.", "Only its likeliest places were calculated, so a lower one may have been missed. Only the nearest neighbours are listed, so longer bonds may be left out. In such a compound of V, HSE06's gap may be too wide as well as too narrow, and the levels' depths err with it. The edges' error also passes into the formation energies of charged states, and of those with a shallow or localised carrier.", "The remaining notes are on the crystal's structure and ground state.", "The gap in r²SCAN is typically 20 to 30% too narrow, by our tests."], "caution": "Some of these results are doubtful; see the notes after them.", "values": {"host_band_gap_eV": 2.41, "stable_charges": [5, 4, 3], "further_charges_may_be_stable": true, "transition_levels": [{"charges": "+5/+4", "above_valence_band_eV": 1.87, "below_conduction_band_eV": 0.55, "kind": "electron localised at the defect"}, {"charges": "+4/+3", "above_valence_band_eV": null, "below_conduction_band_eV": null}], "formation_energy_with_fermi_level_at_valence_band_top_eV": {"+5": -8.37, "+4": -6.51, "+3": null}, "formation_energy_with_fermi_level_in_mid_gap_eV": -2.34, "growth_for_these_energies": {"favours_the_defect": "most", "chemical_potentials_from_elements_at_0_K_eV": {"V": -5.72}, "in_equilibrium_with": ["the phases into which the crystal would decompose, in its place", "solid BaV₂O₆ from the Materials Project", "solid V₂O₅ from our own calculations", "solid BaV₃O₈ from the Materials Project"]}, "opposite_growth": {"chemical_potentials_from_elements_at_0_K_eV": {"V": -5.92}, "in_equilibrium_with": ["the phases into which the crystal would decompose, in its place", "O₂ gas at 1000 K and 1 bar", "solid V₂O₅ from our own calculations"], "adds_to_formation_energy_eV": 0.21}, "unpaired_electrons": {"+5": 0, "+4": 1}, "capture_of_a_carrier": {"charge_before": 4, "captures": "hole", "zero_phonon_line_eV": 1.87, "relaxation_energy_eV": 0.85, "mean_phonon_energy_meV": 83, "huang_rhys_factor": 10.2, "classical_barrier_to_nonradiative_capture_eV": 0.3, "emission_peak_if_radiative_eV": 1.02, "emission_width_at_300_K_eV": 0.65}}, "structure": {"cell": {"a": 7.108, "b": 7.745, "c": 14.863, "alpha": 89.04, "beta": 89.86, "gamma": 76.87}, "sites": [["Ba", "2i", 0.2364, 0.053, 0.689], ["V", "2i", 0.0445, 0.8197, 0.9249], ["V", "2i", 0.083, 0.6637, 0.5214], ["V", "2i", 0.0712, 0.6195, 0.7293], ["V", "2i", 0.1568, 0.3772, 0.9275], ["V", "2i", 0.3426, 0.625, 0.0725], ["V", "2i", 0.4306, 0.3813, 0.269], ["V", "2i", 0.4117, 0.3397, 0.4762], ["V", "2i", 0.4553, 0.1803, 0.0753], ["O", "1a", 0, 0, 0], ["O", "1d", 0.5, 0, 0], ["O", "2i", 0.0249, 0.9098, 0.8264], ["O", "2i", 0.0319, 0.8154, 0.4455], ["O", "2i", 0.0639, 0.7698, 0.6242], ["O", "2i", 0.0959, 0.6111, 0.0335], ["O", "2i", 0.1071, 0.5716, 0.8587], ["O", "2i", 0.1423, 0.4236, 0.4667], ["O", "2i", 0.1325, 0.4251, 0.6878], ["O", "2i", 0.1727, 0.3335, 0.2611], ["O", "2i", 0.1913, 0.2344, 0.0492], ["O", "2i", 0.1931, 0.2236, 0.8555], ["O", "2i", 0.303, 0.7777, 0.1427], ["O", "2i", 0.3086, 0.765, 0.9514], ["O", "2i", 0.321, 0.6861, 0.7428], ["O", "2i", 0.3526, 0.5862, 0.523], ["O", "2i", 0.3907, 0.5706, 0.3123], ["O", "2i", 0.3927, 0.4274, 0.1408], ["O", "2i", 0.4026, 0.3872, 0.9652], ["O", "2i", 0.4324, 0.191, 0.5536], ["O", "2i", 0.4489, 0.2289, 0.3752], ["O", "2i", 0.4837, 0.0892, 0.1734]], "relaxed_in": "r²SCAN", "starting_structure": "a calculated one from the Materials Project"}, "ground_state": {"method": "r²SCAN", "program": "our DFT code", "energy_above_hull_meV_per_atom": 9, "magnetic_order": "none"}, "notes_on_the_results": {"notes": ["Aligned by the mean electrostatic potential, HSE06's valence-band top lies 0.59 eV below r²SCAN's, and its conduction-band bottom 0.46 eV above r²SCAN's, whose gap is 1.37 eV with the supercell's settings. Unless it is said below, a deep level stays put while those edges move, so its depth changes by that edge's shift.", "The formation energies and levels are from single points in our DFT code with r²SCAN, at the same k-point, on the structures that VASP relaxed: the perfect cell's and the defect's at charges of +5, +4 and +3, and also as the trapped electron distorts it. The elements' energies are our DFT code's too, as the chemical potentials are. The structures, the spins, the orbitals that decide which states count, the band masses and the relaxation that follows a capture are VASP's. So are r²SCAN's own gap and band edges above, and the energy by which the perfect crystal traps a carrier, which therefore compares only roughly with the energies here.", "At the level (+5/+4) the electron is localised on a single V (one with 5 O neighbours). Its energy is taken from the orbital that it fills, in the distorted cell with that orbital empty, since r²SCAN would spread it out, and moves with the conduction-band bottom from r²SCAN to HSE06. The level (+4/+3) isn't given: a further electron may well be held like the one before it, but this method can't show how deeply. It isn't known whether the defect can turn negative.", "At a charge of +5, it has 3 O at 1.58 to 1.89 Å, and one O atom has moved 1.9 Å towards it. At a charge of +4 the defect has the localised electron. 66% of its orbital is on one V, with 14% in all on two more V nearby. The first V's 5 bonds to O, of 1.58 to 2.06 Å, lengthen by between 0.00 and 0.11 Å.", "These energies put the crystal 9 meV per atom above its competing phases of other formulas, which is within the functional's error, so it is taken as level with them, which narrows the chemical potentials' range or fixes them. From its element at 0 K, whatever else that would form, it costs 5.72 eV less.", "At a charge of +4 the defect can capture a hole from the valence-band top, which frees 1.87 eV. The atoms then move, by 2.3 amu^½ Å in mass-weighted distance, and give 0.85 eV to phonons, so the emission peaks at 1.02 eV. Of that relaxation, 0.38 eV is the correction for the cell's size, mostly for the ions' polarisation beyond it. The motion and its forces are only those within the cell. By the forces that set off that motion, the phonons' mean energy is 83 meV, and so the Huang–Rhys factor is 10. That makes the band 0.63 eV wide at half its height in the cold, and 0.65 eV at 300 K. The two states' parabolas cross 0.30 eV up, which is the classical barrier to capture without light. Any error in HSE06's gap passes into these energies. Stiff modes rule the phonons' mean energy, so the Huang–Rhys factor is a lower bound. This isn't the light of a transition within V's own d or f shells, which wasn't calculated. The hole is taken from its band's edge, though by this method it first traps itself in this crystal, by 0.56 eV, which would lower the zero-phonon line by as much. In our tests in GaN, this method's emission peaks were 0.15 to 0.9 eV too low.", "At a charge of +3 at least one starting structure didn't settle, or rearranged the whole cell, and is left out. Where V has a partly filled d or f shell, its levels are less sure, since r²SCAN misplaces such a shell. At a charge of +5 the correction for the cell's size is 1.2 eV. It takes the charge as a point, and hasn't been tested here at so high a charge, so what rests on that state is less sure than usual.", "These further numbers aren't settled. A state at a charge of +3 isn't counted, since this method can't put a further, loosely held electron on the same footing as the trapped first one. If it is counted, then by r²SCAN's own states, at +5, +4 and +3, without the trapped one, (+4/+3) lies 0.92 eV inside the conduction band. A carrier in a wide orbital is counted from its band edge there, and moves with it from r²SCAN to HSE06. The energy of so spread an electron depends on the cell. At its one k-point, the perfect crystal's lowest empty level lies 0.00 eV above the conduction-band bottom.", "By this method an electron also traps itself in the perfect crystal, by perhaps 0.18 eV, so no more than the rest of its depth binds it to the defect. Whether a charge more negative than +3 is stable isn't known, since that turns on an energy that this method can't give.", "These numbers aren't settled, and are only for information. With the Fermi level at the valence-band top, the formation energy came out at −4.34 eV or less at a charge of +3, −2.18 eV or less at +2, 0.05 eV or less at +1 and 2.42 eV or less at 0. A bound isn't a run's energy, but that of the next charge with a weakly bound carrier added.", "O₂ is taken as no richer than at 1000 K and 1 bar, and all else is at 0 K. With the Fermi level less than 1.67 eV above the valence-band top its energy is below zero, so it would form until it had pushed the Fermi level back."]}, "run_times": {"this_property": ["Our DFT code, r²SCAN single point (60 atoms, 18 k-points): 47 s on 4 vCPUs (Intel Xeon 6975P-C).", "Our DFT code, HSE06 single point (60 atoms, 12 k-points): 5.7 min on 32 vCPUs (Intel Xeon).", "Our DFT code, r²SCAN single point with band energies (60 atoms, 24 k-points, bands at 4 k-points): 18 s on 16 vCPUs (AMD EPYC).", "Our DFT code, r²SCAN DFPT Γ-point phonons, permittivity and Born charges with their ground state (60 atoms, 32 k-points, further k-points of its own for the field's response): 32 min on 16 vCPUs (AMD EPYC).", "pydefect, finite-size charge corrections, 36 runs: 2 to 14 s each on 4 vCPUs (AMD EPYC), summing to 2.1 min.", "Our DFT code, r²SCAN single point, 5 runs (1 k-point): from 53 s (120 atoms) to 5.0 min (121 atoms, spin-polarised, charged cell) on 4 vCPUs (Intel Xeon), summing to 15 min.", "Our DFT code, r²SCAN single point with band energies (60 atoms, 24 k-points, bands at 12 k-points): 86 s on 4 vCPUs (Intel Xeon).", "Its runs, timed or not, include those on the perfect crystal, and any on an element, but not those behind its hull of competing phases."]}}